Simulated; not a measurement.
{"property": "binding energies and charge levels of a defect pair", "host": "silicon", "formula": "Si", "space_group": "Fd-3m", "defect": "N on a site of Si next to an interstitial N", "symbol": "N_Si–N_i", "method": "The defects' values and the gaps are calculated by DFT, and not measured. The main ones are the hybrid HSE06's, with r²SCAN's beside them where those were obtained. The program is the DFT code, a plane-wave PAW code, at 420 eV, with one mean-value k-point in each supercell. In every functional the cell is held at r²SCAN's lattice, and the host's sites and the distances between them are r²SCAN's. At each charge r²SCAN relaxed many starts in the small cell (sites, bonds made or broken, spins and random moves), and the best of those in the main cell. HSE06 then relaxed the best few at the charges that might be stable, with further starts where a carrier might settle on one atom. In the main cell the lowest states' energies add r²SCAN's change from that k-point to a 2×2×2 mesh. Charged cells have Kumagai and Oba's correction (Phys. Rev. B 89, 195205), by our own code, with the static permittivity. Band edges are the perfect crystal's in the same functional, a hybrid's from a coarse mesh plus r²SCAN's change to a fine one, and they aren't shifted to the measured gap. As a check of the size, r²SCAN's lowest structures were relaxed again in the large cell. There is no spin–orbit coupling, dispersion term or vibrational energy. Each run's spin is collinear and fixed. Open shells with no net spin were tried only on dangling bonds in a covalent crystal, or where some moments had turned over by themselves. Holes on separate anions were mostly tried only with parallel spins, so their net spin is undecided.", "known_error": "Against 60 measured levels of pairs, most of them in Si and none a deep one in an oxide, this method's HSE06 missed by 0.09 eV on average and by at most 0.42, so close levels or spins may be in the wrong order, and 14 of the 60 came out metastable or at or beyond a band's edge. Against 18 measured binding energies HSE06 missed by 0.21 eV on average and by at most 0.74, nearly always binding too strongly. Other functionals' values weren't checked against measurements. Levels in wide-gap oxides and nitrides are probably less sure, since they move with the share of exact exchange. The large cell moved about 95% of r²SCAN's levels and bindings by 0.09 eV or less, though it tends to move a layered host's further. Searching 61 defects again, with three times the random moves, found a lower state in HSE06 for 5 of them, by 0.2 to 0.5 eV, and at 7 of 183 stable charges.", "definitions": "The two parts are nearest neighbours of their kinds of site, and an interstitial lies beside its partner or on an atom beside it. A binding energy is the separate parts' energy less the pair's, so it's positive where they attract. At a fixed charge the parts share it in the cheapest way that their counted states allow, which may leave a hole (h⁺) or an electron (e⁻) to the crystal. At a given Fermi level each has its own stable charge, and electrons come and go at that level. A neutral defect is the lowest of its neutral state and its charged ones with their carriers given to the crystal, at the band's edge or self-trapped. Each charge has the lowest sites, shape and spin that were found for it, so a level may join states on unlike sites. Levels are thermodynamic. Stable charges, structures and unlabelled values are HSE06's. A level at or just beyond an edge is of a localised state, and may lie inside the real gap, above all where HSE06's is too narrow. Another functional's values are for the same charges, from its own valence band, and may lie outside its own gap. They're left out where no such state was obtained in it, or its lowest isn't counted. A state isn't counted if a carrier has over 30% of its weight spread on the far half of the atoms, so shallow, hydrogen-like levels are missing, and such a donor or acceptor shows as charged across the gap. Nor is one in which the host breaks down at an extreme charge, by joining its anions with more holes than the parts bring or by further atoms leaving their sites, though most that have a milder charge's shape do count, as do most pairs with v_O at +2. Such states weren't searched in full. A state's energy is its cell's less the perfect cell's, with its electrons exchanged at the valence band's top and no reservoir for its atoms. Its nearest atoms are in Å from its middle. An atom's moment is the spin in its share of the cell, which can be a neighbour's dangling bond's. A small v is a vacancy.", "notes_with_values_in_HSE06_unless_they_name_another_method": [], "band_gap_eV": {"HSE06": 1.14, "r2SCAN": 0.77}, "binding_energies": {"at_fixed_charge": [{"reaction": "N_Si(0) + N_i(0) → N_Si–N_i(0)", "binding_eV": {"HSE06": 2.3, "r2SCAN": 2.19, "r2SCAN_in_the_large_cell": 2.19}}], "by_fermi_level_in_HSE06": [{"fermi_level": "the valence band's top", "reaction": "N_Si(+1) + N_i(+1) + 2 e⁻ → N_Si–N_i(0)", "binding_eV": {"HSE06": 1.33}}, {"fermi_level": "mid-gap", "reaction": "N_Si(0) + N_i(0) → N_Si–N_i(0)", "binding_eV": {"HSE06": 2.3}}, {"fermi_level": "the conduction band's bottom", "reaction": "N_Si(-1) + N_i(-1) → N_Si–N_i(0) + 2 e⁻", "binding_eV": {"HSE06": 1.8}}], "between_neutral_defects_in_HSE06": {"binding_eV": {"HSE06": 2.3}, "with_their_carriers_in_the_crystal": []}}, "stable_charges_in_HSE06": [0], "charge_transition_levels": [], "parts_alone": {"N_Si": {"stable_charges_in_HSE06": [1, 0, -1], "charge_transition_levels": [{"transition": "(+1/0)", "above_valence_band_eV": {"HSE06": 0.47, "r2SCAN": 0.17, "r2SCAN_in_the_large_cell": 0.17}, "below_conduction_band_in_HSE06_eV": 0.68}, {"transition": "(0/-1)", "above_valence_band_eV": {"HSE06": 0.93, "r2SCAN": 0.68, "r2SCAN_in_the_large_cell": 0.67}, "below_conduction_band_in_HSE06_eV": 0.22}]}, "N_i": {"stable_charges_in_HSE06": [1, 0, -1], "charge_transition_levels": [{"transition": "(+1/0)", "above_valence_band_eV": {"HSE06": 0.5, "r2SCAN": 0.23, "r2SCAN_in_the_large_cell": 0.24}, "below_conduction_band_in_HSE06_eV": 0.65}, {"transition": "(0/-1)", "above_valence_band_eV": {"HSE06": 0.86, "r2SCAN": 0.58, "r2SCAN_in_the_large_cell": 0.57}, "below_conduction_band_in_HSE06_eV": 0.28}]}}, "states": [{"method": "HSE06, with r²SCAN's change to the finer mesh in its energy", "charge": 2, "stable_for_fermi_levels_eV": null, "net_spin_μB": 0, "structure": "One N lies 0.83 Å from a 4-fold site of Si, with 3 Si at 1.69 to 1.82 Å. One N lies 0.67 Å from a 4-fold site of Si, with 3 Si at 1.72 to 1.86 Å. Those two atoms are 2.99 Å apart.", "energy_eV": {"HSE06": -129.85}, "of_which_Kumagai_Oba_correction_eV": 0.377}, {"method": "HSE06, with r²SCAN's change to the finer mesh in its energy", "charge": 1, "stable_for_fermi_levels_eV": null, "net_spin_μB": 1, "structure": "One N lies 0.81 Å from a 4-fold site of Si, with 3 Si at 1.69 to 1.82 Å. One N lies 0.76 Å from a 4-fold site of Si, with 3 Si at 1.71 to 1.85 Å. Those two atoms are 3.00 Å apart. Its largest moments, in μB, are 0.58 on Si.", "energy_eV": {"HSE06": -129.853}, "of_which_Kumagai_Oba_correction_eV": 0.096}, {"method": "HSE06, with r²SCAN's change to the finer mesh in its energy", "charge": 0, "stable_for_fermi_levels_eV": [0.0, 1.14], "net_spin_μB": 0, "structure": "One Si lies between the sites, with 2 N at 1.77 Å and 6 Si at 2.50 to 3.05 Å. One N lies 0.79 Å from a 4-fold site of Si, with 3 Si at 1.77 to 1.82 Å. One N lies 0.79 Å from a 4-fold site of Si, with 3 Si at 1.77 to 1.82 Å.", "energy_eV": {"HSE06": -130.449}, "of_which_Kumagai_Oba_correction_eV": 0, "nearest_atoms": ["Si 0.00 0.51 0.51", "N 0.35 0.71 -1.22", "N -0.35 -1.22 0.71", "Si 0.58 -1.99 2.02", "Si -0.58 2.02 -1.99", "Si 1.69 -0.32 -1.89", "Si -1.69 -1.89 -0.31", "Si 1.90 2.03 1.07", "Si -1.90 1.07 2.03", "Si -2.08 0.82 -3.29", "Si 2.08 -3.29 0.82"]}, {"method": "HSE06, with r²SCAN's change to the finer mesh in its energy", "charge": -1, "stable_for_fermi_levels_eV": null, "net_spin_μB": 1, "structure": "One Si lies between the sites, with 2 N at 1.77 to 1.78 Å and 3 Si at 2.38 to 2.53 Å. One N lies between the sites, with 3 Si at 1.71 to 1.77 Å. One N lies 0.87 Å from a 4-fold site of Si, with 3 Si at 1.75 to 1.78 Å. A 4-fold site of Si is empty, 1.92 Å from the Si, 3.30 Å from the N and 2.70 Å from the N. Of the host's other atoms, these have drawn apart: Si–Si from 2.36 to 3.16 Å. Its largest moments, in μB, are 0.36 on Si and 0.16 on Si.", "energy_eV": {"HSE06": -128.708}, "of_which_Kumagai_Oba_correction_eV": 0.109}, {"method": "HSE06, with r²SCAN's change to the finer mesh in its energy", "charge": -2, "stable_for_fermi_levels_eV": null, "net_spin_μB": 0, "structure": "One Si lies between the sites, with 2 N at 1.79 to 1.80 Å and 3 Si at 2.39 to 2.55 Å. One N lies between the sites, with 3 Si at 1.71 to 1.80 Å. One N lies 0.86 Å from a 4-fold site of Si, with 3 Si at 1.74 to 1.79 Å. A 4-fold site of Si is empty, 1.80 Å from the Si, 3.22 Å from the N and 2.69 Å from the N. Of the host's other atoms, these have drawn apart: Si–Si from 2.36 to 3.13 Å.", "energy_eV": {"HSE06": -127.555}, "of_which_Kumagai_Oba_correction_eV": 0.41}], "search": {"charges_tried": [-2, -1, 0, 1, 2, 3, 4], "r2SCAN_relaxations_in_the_small_cell": 436, "r2SCAN_relaxations_in_the_main_cell": 30, "HSE06_relaxations": 10}, "host_crystal": {"lattice": "relaxed in r²SCAN", "primitive_cell_Å": ["0.0000 2.7221 -2.7221", "-2.7221 -2.7221 0.0000", "0.0000 2.7221 2.7221"], "atoms_Å": ["Si -2.0415 0.6805 -2.0416", "Si -0.6805 2.0416 2.0416"], "static_permittivity_in_r2SCAN_xx_yy_zz": [11.7, 11.7, 11.7], "supercells": {"small": {"atoms": 64, "nearest_image_Å": 10.9}, "main": {"atoms": 216, "nearest_image_Å": 16.3, "matrix": [[-3, -6, -3], [-3, 0, 3], [-3, 0, -3]], "k_point": [0.23, -0.23, -0.25]}, "large": {"atoms": 512, "nearest_image_Å": 21.8}}}, "run_times": ["search of many r²SCAN relaxations, four at a time, in the small cell, 11 runs (64 to 65 atoms): 284 to 979 s each on 16 vCPUs (AMD EPYC).", "r²SCAN relaxation, in the main cell, 31 runs: 70 to 304 s each on 8 vCPUs (AMD EPYC, Intel Xeon).", "HSE06 band edges, in the primitive cell (2 atoms): 7 s on 32 vCPUs (AMD EPYC).", "r²SCAN band edges, in the primitive cell, 2 runs (2 atoms): 6 to 14 s each on 32 vCPUs (AMD EPYC).", "HSE06 relaxation, in the main cell, 11 runs: 7 to 19 s each on one H100.", "r²SCAN single point, in the main cell on 2×2×2 k-points, 19 runs: 87 to 278 s each on 16 vCPUs (AMD EPYC).", "r²SCAN single point, in the main cell, 8 runs: 63 to 138 s each on 8 vCPUs (AMD EPYC).", "r²SCAN relaxation, in the large cell: 113 s on 32 vCPUs (AMD EPYC).", "r²SCAN relaxation, in the large cell: 8 s on one H100."]}